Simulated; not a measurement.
{"material": "amorphous SiO₂/largely crystalline HfO₂ with an oxide layer of 75% Nb and 25% Dy", "family": "dipole layers between amorphous silica and largely crystalline hafnia", "design": {"dopant": "Dy", "codopant": "Nb", "share": 75}, "added_cations_1e14_per_cm2": {"Dy": 1.81, "Nb": 5.44}, "method": "Learned potentials made this structure. NEP89 quenched the two films, and PET-MAD relaxed them, and then, with every mass set to 25 u, melted the middle of the stack at 5000 K, held it at 3200 K for 4.5 ps, cooled it to 1400 K in 9 ps and then to 100 K, and relaxed it. r²SCAN in our DFT code at 500 eV (PAW, Γ point, dipole correction) then relaxed it for up to 12 steps, towards 0.12 eV/Å. Atoms tagged 0 stayed where the potentials put them, and those tagged 2 moved as one body. The undoped stacks' and crystalline oxides' values were calculated beforehand in our DFT code, with the same PAW files. A threshold shift is the vacuum step of a blank, which is the same stack with a layer of HfO₂, less this stack's. The learned potential is poor for open 4f shells, so it melted Y in place of Dy, and only the DFT relaxation tells the two apart. There Dy is trivalent, with its 4f electrons held in the core, so their levels are left out of the gap.", "check_against_measurements": "This method missed its check: for six elements, differences between mean shifts were 0.32 V off, where 0.25 was allowed and predicting no change gives 0.44. That supports a large change's direction, and not its size. The other quantities are unchecked. Measured with Dy alone, in other stacks: about −0.25 V from a 1 nm cap, of which an unknown share reached the interface (Van Elshocht et al., Journal of Vacuum Science and Technology B 27, 209, 2009). No measured shift was compared for Nb.", "limits": "There is no silicon channel, gate metal or fixed charge, and the layer was put at the interface by hand. The potentials have no explicit long-range electrostatics. PET-MAD's energies favour large dipoles more than r²SCAN's do, so it probably exaggerates differences between layers. The slab's free faces can set its gap. The melt's height is fixed by an assumed volume for each oxide, which the added thickness mostly repeats.", "note": "This is one small glass. Its step scatters from glass to glass by 0.6 to 1.2 V, depending on the layer, so only the mean of many is a prediction. A state's shares are as our DFT code divides it among the atoms, and another division would give other shares.", "caution": "Some of these results are doubtful; see the notes after them.", "zero_of_the_shifts": "The blank only adds HfO₂ to HfO₂, which should shift nothing, yet its vacuum step lies 0.26 ± 0.05 V from that of the stack with no layer, for an unknown cause. So the zero of these shifts is unsure by about that much, and those from the blank were mostly more negative than the measured ones. This layer's mean shift is negative from the blank and positive from the stack with no layer, so the calculation doesn't show which way it moves a threshold.", "threshold_shift_of_all_cells_V": {"mean": -0.151, "standard_error": 0.07, "cells": 128, "mean_from_the_stack_with_no_layer": 0.113}, "r2SCAN": {"vacuum_step_hafnia_less_silica_eV": -1.639, "slab_gap_eV": 3.504, "highest_filled_state_shares": {"O": 0.96, "Si": 0.0, "Hf": 0.04, "Dy": 0.0, "Nb": 0.0}, "lowest_empty_state_shares": {"O": 0.33, "Si": 0.0, "Hf": 0.05, "Dy": 0.01, "Nb": 0.61}, "threshold_shift_V": -0.288, "largest_force_left_eV_per_angstrom": 0.138, "dopants": {"Dy": {"effective_coordination_number": 5.04, "oxygen_bond_angstrom": 2.239, "share_of_its_oxygens_on_Si": 0.09, "share_of_its_oxygens_on_Hf": 0.82}, "Nb": {"effective_coordination_number": 5.42, "oxygen_bond_angstrom": 1.962, "share_of_its_oxygens_on_Si": 0.16, "share_of_its_oxygens_on_Hf": 0.77}}, "Si_O_Si_bridges": 44, "oxygens_on_one_Si": 8, "O_O_bonds": 0}, "structure_from_the_learned_potentials": {"cell_angstrom": [10.5, 10.5, 30.0], "elements": "O O O O Si O O Si Si Si O O Si O O O O Si Si O O O O O Si Si O Si O O O O O Si Si Si O Si Si Si Si O O O O O O Si O O O O O O O O O O Si Si Si O O Si O O Si O O O Si O O O O O Hf O O Hf O O O O Hf O O O O O O O Hf O Hf O Hf O O Hf O O Hf Hf Hf Hf O Hf Hf O O Hf O O Hf O O O O O O Hf Hf O Hf O O O O O Hf Hf Hf O O Hf O Hf O O Hf O O O Dy Nb Nb O O O O Nb O O O Nb Nb O O O O O Dy O O Nb O O O O", "tags": "10110100000110001001000101100101011111111000110110010101111011101001000121111222212212211111221112221112111221121212212121112112121222221221122211111111111111111111111111", "positions_angstrom": [[1.916, 6.098, 10.718], [8.428, 9.501, 7.638], [1.282, 2.555, 9.814], [9.754, 9.71, 14.479], [6.46, 1.243, 6.162], [8.445, 8.745, 12.51], [7.334, 5.438, 5.879], [0.918, 10.482, 6.676], [5.293, 10.36, 8.407], [8.407, 6.592, 6.337], [3.147, 2.494, 6.245], [9.225, 4.834, 12.851], [7.455, 8.046, 11.439], [2.041, 4.934, 6.215], [6.105, 4.55, 8.129], [6.341, 0.931, 7.754], [5.071, 10.149, 9.996], [0.314, 2.493, 8.489], [7.405, 8.448, 8.334], [1.842, 9.806, 10.319], [0.814, 1.424, 7.399], [8.409, 8.034, 5.507], [5.873, 8.886, 7.945], [4.532, 5.302, 10.221], [0.693, 5.272, 7.083], [4.697, 9.079, 11.173], [6.299, 2.884, 12.621], [3.574, 0.929, 6.29], [9.287, 2.164, 8.882], [5.442, 2.879, 10.055], [3.861, 0.274, 7.766], [3.725, 9.871, 12.189], [2.281, 0.068, 5.778], [0.522, 9.4, 9.47], [0.739, 9.052, 14.352], [8.351, 8.944, 14.113], [0.524, 7.528, 14.817], [0.614, 6.399, 9.828], [9.09, 1.321, 10.274], [8.676, 5.176, 11.39], [2.164, 10.135, 11.874], [7.872, 6.982, 7.829], [10.147, 10.115, 5.728], [5.003, 0.852, 5.492], [5.997, 8.534, 11.949], [0.072, 7.921, 9.917], [0.218, 3.897, 7.748], [6.735, 2.786, 11.079], [1.902, 1.21, 12.089], [9.927, 5.966, 6.312], [1.153, 6.205, 8.311], [7.677, 6.464, 11.446], [7.592, 0.254, 5.502], [1.248, 9.21, 12.826], [3.555, 4.084, 8.256], [7.537, 1.378, 10.721], [3.908, 7.739, 10.717], [7.771, 3.988, 10.742], [1.025, 2.383, 11.42], [6.264, 4.364, 6.497], [3.489, 6.21, 11.05], [9.822, 10.4, 9.957], [9.899, 5.453, 10.32], [4.898, 4.13, 9.169], [9.938, 2.018, 11.513], [6.743, 2.852, 6.047], [3.355, 4.049, 6.63], [1.404, 3.655, 12.371], [0.94, 9.397, 7.88], [4.732, 4.597, 5.942], [8.635, 9.6, 6.029], [7.607, 8.575, 9.923], [4.536, 9.571, 22.693], [8.048, 0.853, 20.746], [7.722, 0.684, 17.555], [9.882, 1.111, 16.405], [6.251, 3.362, 14.557], [7.305, 0.824, 24.452], [2.007, 9.569, 22.486], [0.765, 2.571, 24.075], [7.305, 7.827, 24.464], [5.901, 9.777, 19.129], [7.305, 4.32, 24.458], [4.862, 4.325, 24.501], [7.383, 2.737, 20.264], [4.862, 7.819, 24.504], [4.541, 2.573, 22.688], [5.695, 2.364, 19.192], [0.76, 2.464, 18.164], [8.408, 4.358, 20.954], [8.982, 9.446, 19.029], [3.026, 0.822, 20.888], [6.01, 2.572, 24.081], [9.784, 9.57, 22.695], [2.402, 2.872, 16.854], [8.761, 5.989, 18.898], [7.323, 6.067, 20.405], [4.863, 0.824, 24.504], [7.256, 6.08, 22.503], [6.009, 9.571, 24.084], [1.661, 2.905, 14.984], [0.473, 0.857, 20.266], [9.812, 0.862, 18.421], [0.76, 6.072, 24.077], [1.717, 2.438, 20.409], [1.923, 9.685, 20.321], [8.008, 7.596, 14.907], [3.422, 7.821, 22.972], [6.005, 6.072, 24.084], [0.798, 6.35, 18.632], [3.288, 4.378, 20.815], [8.669, 7.823, 22.986], [0.667, 7.977, 20.402], [7.255, 9.573, 22.499], [4.923, 7.929, 18.674], [4.539, 6.073, 22.684], [10.117, 4.325, 24.506], [6.082, 4.606, 19.935], [2.058, 7.825, 24.45], [6.054, 7.651, 20.377], [9.785, 6.075, 22.691], [10.302, 4.33, 18.443], [7.356, 9.454, 20.366], [4.235, 3.87, 17.212], [3.425, 4.323, 22.969], [2.318, 7.587, 16.83], [0.782, 4.316, 20.199], [2.012, 2.574, 22.486], [4.523, 9.18, 16.91], [2.058, 4.318, 24.444], [2.18, 6.149, 20.306], [3.427, 0.822, 22.97], [8.673, 4.324, 22.984], [10.118, 0.823, 24.504], [9.788, 2.575, 22.692], [0.764, 9.569, 24.076], [9.803, 7.6, 17.127], [8.675, 0.823, 22.981], [2.058, 0.819, 24.44], [3.146, 7.808, 20.917], [7.875, 6.383, 16.434], [2.009, 6.078, 22.491], [10.116, 7.82, 24.508], [7.26, 2.577, 22.497], [5.416, 0.798, 17.627], [8.128, 1.006, 15.726], [0.932, 6.512, 16.424], [8.866, 2.797, 18.864], [3.245, 9.192, 18.922], [8.326, 2.593, 14.68], [1.477, 4.666, 17.154], [2.667, 4.328, 13.716], [6.204, 1.819, 15.813], [1.784, 9.78, 15.334], [9.598, 5.083, 16.421], [2.652, 9.648, 17.035], [4.419, 4.062, 19.05], [8.566, 7.754, 20.806], [1.6, 5.417, 14.73], [3.826, 6.044, 18.968], [3.071, 2.693, 18.976], [3.532, 5.639, 12.585], [10.081, 3.898, 14.502], [7.356, 10.115, 14.663], [3.225, 0.98, 16.946], [9.836, 7.689, 19.082], [6.466, 7.024, 17.704], [1.022, 9.934, 18.223], [4.225, 3.67, 14.449], [6.922, 4.965, 15.469]]}, "structure_after_r2SCAN": {"cell_angstrom": [10.5, 10.5, 30.0], "elements": "O O O O Si O O Si Si Si O O Si O O O O Si Si O O O O O Si Si O Si O O O O O Si Si Si O Si Si Si Si O O O O O O Si O O O O O O O O O O Si Si Si O O Si O O Si O O O Si O O O O O Hf O O Hf O O O O Hf O O O O O O O Hf O Hf O Hf O O Hf O O Hf Hf Hf Hf O Hf Hf O O Hf O O Hf O O O O O O Hf Hf O Hf O O O O O Hf Hf Hf O O Hf O Hf O O Hf O O O Dy Nb Nb O O O O Nb O O O Nb Nb O O O O O Dy O O Nb O O O O", "tags": "10110100000110001001000101100101011111111000110110010101111011101001000121111222212212211111221112221112111221121212212121112112121222221221122211111111111111111111111111", "positions_angstrom": [[1.988, 6.192, 10.702], [8.428, 9.501, 7.638], [1.34, 2.581, 9.741], [9.65, 9.949, 14.507], [6.46, 1.243, 6.162], [8.504, 8.756, 12.493], [7.334, 5.438, 5.879], [0.918, 10.482, 6.676], [5.293, 10.36, 8.407], [8.407, 6.592, 6.337], [3.147, 2.494, 6.245], [9.306, 4.923, 12.824], [7.48, 8.075, 11.433], [2.041, 4.934, 6.215], [6.105, 4.55, 8.129], [6.341, 0.931, 7.754], [5.108, 10.218, 10.01], [0.314, 2.493, 8.489], [7.405, 8.448, 8.334], [1.887, 9.931, 10.24], [0.814, 1.424, 7.399], [8.409, 8.034, 5.507], [5.873, 8.886, 7.945], [4.575, 5.339, 10.176], [0.693, 5.272, 7.083], [4.733, 9.127, 11.163], [6.195, 3.097, 12.573], [3.574, 0.929, 6.29], [9.287, 2.164, 8.882], [5.47, 2.892, 10.046], [3.861, 0.274, 7.766], [3.694, 9.828, 12.186], [2.281, 0.068, 5.778], [0.541, 9.449, 9.468], [0.672, 9.344, 14.214], [8.272, 9.1, 14.054], [0.544, 7.778, 14.538], [0.661, 6.449, 9.829], [9.121, 1.354, 10.302], [8.724, 5.234, 11.377], [2.195, 10.275, 11.789], [7.872, 6.982, 7.829], [10.147, 10.115, 5.728], [5.003, 0.852, 5.492], [6.03, 8.59, 11.956], [0.135, 7.971, 9.949], [0.218, 3.897, 7.748], [6.757, 2.869, 11.081], [2.114, 1.374, 11.987], [9.927, 5.966, 6.312], [1.153, 6.205, 8.311], [7.683, 6.491, 11.452], [7.592, 0.254, 5.502], [1.049, 9.558, 12.664], [3.555, 4.084, 8.256], [7.591, 1.452, 10.826], [4.008, 7.801, 10.596], [7.829, 4.034, 10.733], [1.119, 2.458, 11.337], [6.264, 4.364, 6.497], [3.571, 6.297, 10.978], [9.826, 10.423, 9.97], [9.941, 5.51, 10.31], [4.898, 4.13, 9.169], [10.052, 2.036, 11.503], [6.743, 2.852, 6.047], [3.355, 4.049, 6.63], [1.494, 3.805, 12.158], [0.94, 9.397, 7.88], [4.732, 4.597, 5.942], [8.635, 9.6, 6.029], [7.626, 8.593, 9.918], [4.781, 9.842, 22.299], [8.308, 1.121, 20.399], [7.981, 0.808, 17.206], [9.993, 1.689, 15.977], [6.26, 3.604, 14.498], [7.55, 1.096, 24.058], [2.252, 9.841, 22.092], [1.01, 2.843, 23.681], [7.55, 8.098, 24.07], [6.155, 9.984, 18.839], [7.55, 4.591, 24.065], [5.106, 4.597, 24.107], [7.661, 3.018, 19.928], [5.106, 8.091, 24.11], [4.785, 2.845, 22.294], [6.017, 2.63, 18.808], [1.077, 2.699, 17.83], [8.658, 4.667, 20.542], [9.298, 9.718, 18.715], [3.256, 1.108, 20.514], [6.255, 2.843, 23.687], [10.028, 9.842, 22.302], [2.805, 3.169, 16.446], [9.024, 6.199, 18.531], [7.464, 6.36, 19.937], [5.108, 1.095, 24.11], [7.501, 6.351, 22.109], [6.253, 9.842, 23.69], [1.742, 3.08, 14.723], [0.704, 1.145, 19.897], [10.074, 1.147, 17.97], [1.005, 6.343, 23.683], [2.0, 2.714, 19.994], [2.055, 10.036, 19.948], [7.929, 7.848, 14.981], [3.667, 8.093, 22.578], [6.249, 6.344, 23.69], [1.021, 6.576, 18.275], [3.498, 4.567, 20.434], [8.914, 8.095, 22.592], [0.976, 8.219, 20.04], [7.5, 9.844, 22.105], [4.987, 8.214, 18.74], [4.784, 6.345, 22.29], [10.362, 4.597, 24.112], [6.257, 4.782, 19.84], [2.303, 8.096, 24.056], [6.267, 7.997, 20.303], [10.03, 6.346, 22.297], [10.564, 4.531, 18.102], [7.651, 9.727, 20.011], [4.612, 4.2, 16.929], [3.67, 4.594, 22.575], [2.446, 7.848, 16.473], [1.043, 4.58, 19.855], [2.256, 2.846, 22.092], [4.697, 9.294, 16.66], [2.303, 4.59, 24.05], [2.39, 6.363, 19.92], [3.672, 1.093, 22.576], [8.918, 4.595, 22.59], [10.363, 1.094, 24.11], [10.032, 2.847, 22.298], [1.008, 9.841, 23.682], [9.977, 7.841, 16.84], [8.92, 1.094, 22.587], [2.303, 1.091, 24.046], [3.509, 8.042, 20.432], [8.022, 6.529, 16.427], [2.254, 6.35, 22.097], [10.361, 8.091, 24.114], [7.505, 2.849, 22.104], [5.566, 0.968, 17.399], [8.223, 1.194, 15.373], [1.085, 6.728, 16.088], [9.136, 3.021, 18.503], [3.497, 9.699, 18.624], [8.261, 2.786, 14.332], [1.747, 4.889, 16.806], [2.696, 4.466, 13.52], [6.342, 2.014, 15.653], [1.798, 10.07, 15.088], [9.785, 5.297, 16.202], [2.89, 9.861, 16.677], [4.714, 4.285, 18.764], [8.817, 7.972, 20.398], [1.61, 5.63, 14.416], [4.022, 6.26, 18.655], [3.404, 2.882, 18.566], [3.707, 5.767, 12.519], [10.14, 3.894, 14.451], [7.268, 10.336, 14.363], [3.47, 1.206, 16.507], [10.082, 7.931, 18.761], [6.7, 7.047, 17.939], [1.232, 10.191, 17.848], [4.159, 3.797, 14.521], [7.058, 5.132, 15.471]]}, "notes_on_the_results": {"known_limit": "Where our DFT code holds a lanthanide's 4f shell in the core, it uses pslibrary's PAW files with an added f projector. That projector was set by agreement with VASP, so a repeat in VASP isn't wholly independent. "}, "run_times": ["melt and quench of 2 cells with the learned potential PET-MAD, 64 runs (170 atoms): 2,602 to 6,623 s each on 4 vCPUs (AMD EPYC, Intel Xeon).", "r²SCAN relaxation in our DFT code, 128 runs (170 atoms): 112 to 731 s each on 16 vCPUs (AMD EPYC, Intel Xeon).", "HSE06 single point in our DFT code, 4 runs (170 atoms): 587 to 910 s each on 16 vCPUs (AMD EPYC, Intel Xeon)."]}